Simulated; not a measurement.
{"formula": "RhGa3", "space_group": "P4_2/mnm", "property": "relaxed structure and ground state", "method": {"name": "rev-vdW-DF2", "program": "VASP 6.6.1", "in_general": "The crystal is relaxed with density functional theory in VASP, a plane-wave PAW code, using rev-vdW-DF2, a nonlocal van der Waals functional, with spin. DFT starts from a learned potential's guess (PET-MAD or PET-OMat) where that lies near the starting structure, and from the starting structure too where the guess goes far. A few collinear magnetic orders are tried wherever a moment survives, and the relaxation keeps the starting symmetry unless such an order lowers it. All this is at 0 K, for perfectly ordered crystals, without zero-point energy, spin–orbit coupling or a Hubbard U. VASP gives the energies, forces and stresses, and our own optimiser moves the atoms and the cell, with the stress corrected for the finite cutoff."}, "structure": {"cell": {"a": 6.524, "c": 6.647}, "sites": [["Rh", "4f", 0.1597, 0.1597, 0], ["Ga", "4c", 0, 0.5, 0], ["Ga", "8j", 0.355, 0.355, 0.2515]], "relaxed_in": "rev-vdW-DF2", "starting_structure": "a calculated one from the Materials Project", "before_relaxation": {"space_group": "P4_2/mnm", "cell": {"a": 6.484, "c": 6.594}, "sites": [["Rh", "4f", 0.1601, 0.1601, 0], ["Ga", "4c", 0, 0.5, 0], ["Ga", "8j", 0.3571, 0.3571, 0.2493]]}}, "values": {"volume_Å3_per_atom": 17.68, "density_g_per_cm3": 7.33, "formation_energy_eV_per_atom": -0.391, "band_gap_eV": 0.0, "magnetic_order": "none"}, "notes_on_the_results": {"notes": ["Relaxed RhGa₃: space group P4_2/mnm, 16 atoms in the primitive cell, 17.68 Å³ per atom, 7.33 g/cm³", "Neighbours: Rh has 8 Ga (2 at 2.45, 2 at 2.46 and 4 at 2.59 Å) and 1 Rh at 2.95 Å. Ga1 has 2 Rh at 2.45 Å (180° apart) and 8 Ga (4 at 3.00 and 4 at 3.01 Å). Ga2 has 3 Rh (1 at 2.46 and 2 at 2.59 Å) and 5 Ga (1 at 2.68, 2 at 3.00 and 2 at 3.01 Å).", "Formation energy: −0.391 eV per atom, from fcc Rh (space group Fm-3m) and α-Ga (space group Cmce).", "Magnetism: no moments survive from a start with parallel spins.", "Band gap (rev-vdW-DF2): none, as the valence and conduction bands overlap, by at least 0.56 eV. The density of states at the Fermi level, averaged over about 0.1 eV, is 0.20 per eV per atom."]}, "run_times": {"this_calculation": ["VASP, rev-vdW-DF2 single point, 2 runs (16 atoms): 53 s (3×3×3 k-mesh, spin-polarised, light settings) and 2.1 min (180 k-points) on 32 vCPUs (AMD EPYC).", "The learned potential PET-OMat, finite-difference Hessian to precondition DFT's relaxation (16 atoms): 14 s on 4 vCPUs (Intel Xeon).", "VASP, rev-vdW-DF2 relaxation (16 atoms, 5×5×5 k-mesh, 5 steps): 5.4 min on 32 vCPUs (AMD EPYC).", "VASP, rev-vdW-DF2 single point with band energies (16 atoms, 150 k-points, bands at 229 k-points): 8.2 min on 32 vCPUs (AMD EPYC).", "Together these used 8.9 vCPU-hours."]}}